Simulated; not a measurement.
{"formula": "Nb12MoO33", "space_group": "P1", "property": "spin–orbit splittings at the band edges", "method": {"name": "r²SCAN with spin–orbit coupling", "program": "dft", "known_error": "In our tests on 11 semiconductors with no atom heavier than tellurium, r²SCAN's split-off energies were typically 5% under the measured ones (in Carrier and Wei, arXiv:cond-mat/0403409), while its gaps are usually too narrow, and its spin splittings have had only one test against measurement (Sakano et al., arXiv:1205.3005)."}, "notes": ["The bands, and so the gap, were made self-consistent with spin–orbit coupling, with no atom moved.", "Coordinates of k are in the reciprocal axes of the conventional cell.", "The remaining notes are on the crystal's structure and ground state.", "The gap in r²SCAN is typically 20 to 30% too narrow, by our tests."], "values": {"r²SCAN_gap_without_the_coupling_eV": 2.49, "r²SCAN_gap_with_the_coupling_eV": 2.49, "valence_top_at": "near k = (0.5, 0.25, 0.25)", "conduction_bottom_at": "Γ", "valence_spin_splitting_meV": 1, "valence_spin_splitting_coefficient_α_eV_Å": "under 0.05", "conduction_spin_splitting_meV": 0, "conduction_spin_splitting_coefficient_α_eV_Å": "under 0.05"}, "structure": {"cell": {"a": 3.822, "b": 11.373, "c": 15.068, "alpha": 83.55, "beta": 82.77, "gamma": 80.34}, "sites": [["Nb", "1a", 0, 0, 0], ["Nb", "1a", 0.0145, 0.2375, 0.6678], ["Nb", "1a", 0.0901, 0.4723, 0.3324], ["Nb", "1a", 0.1669, 0.9077, 0.7603], ["Nb", "1a", 0.2147, 0.1429, 0.4242], ["Nb", "1a", 0.3398, 0.8138, 0.5188], ["Nb", "1a", 0.6001, 0.7538, 0.0548], ["Nb", "1a", 0.7091, 0.4247, 0.1494], ["Nb", "1a", 0.7624, 0.66, 0.8134], ["Nb", "1a", 0.8244, 0.0953, 0.2413], ["Nb", "1a", 0.9137, 0.3302, 0.9059], ["Nb", "1a", 0.9329, 0.5676, 0.5737], ["Mo", "1a", 0.2133, 0.7838, 0.2868], ["O", "1a", 0.0124, 0.5293, 0.4425], ["O", "1a", 0.0357, 0.6541, 0.2727], ["O", "1a", 0.0713, 0.8041, 0.0556], ["O", "1a", 0.0872, 0.9426, 0.883], ["O", "1a", 0.1118, 0.063, 0.7119], ["O", "1a", 0.1369, 0.1846, 0.5365], ["O", "1a", 0.1607, 0.3093, 0.3679], ["O", "1a", 0.186, 0.4379, 0.1839], ["O", "1a", 0.2427, 0.7079, 0.8065], ["O", "1a", 0.2588, 0.8481, 0.6356], ["O", "1a", 0.2863, 0.9663, 0.4627], ["O", "1a", 0.3126, 0.0914, 0.2777], ["O", "1a", 0.3799, 0.3329, 0.918], ["O", "1a", 0.417, 0.6125, 0.5575], ["O", "1a", 0.4318, 0.7525, 0.3849], ["O", "1a", 0.4981, 0.8151, 0.1888], ["O", "1a", 0.5147, 0.9551, 0.0162], ["O", "1a", 0.5484, 0.2347, 0.6557], ["O", "1a", 0.6109, 0.4762, 0.2959], ["O", "1a", 0.6429, 0.6013, 0.1109], ["O", "1a", 0.6713, 0.7195, 0.938], ["O", "1a", 0.6868, 0.8597, 0.7672], ["O", "1a", 0.7386, 0.1297, 0.3897], ["O", "1a", 0.7663, 0.2583, 0.2058], ["O", "1a", 0.7888, 0.383, 0.0371], ["O", "1a", 0.8172, 0.5047, 0.8618], ["O", "1a", 0.8427, 0.625, 0.6906], ["O", "1a", 0.8617, 0.7635, 0.518], ["O", "1a", 0.8921, 0.9135, 0.3009], ["O", "1a", 0.9134, 0.0383, 0.1312], ["O", "1a", 0.9413, 0.1583, 0.9605], ["O", "1a", 0.9638, 0.2838, 0.7869], ["O", "1a", 0.9897, 0.4093, 0.6131]], "relaxed_in": "r²SCAN", "starting_structure": "a guess, made by putting other elements into another crystal's structure, and relaxing or resizing it with learned potentials"}, "ground_state": {"method": "r²SCAN", "program": "dft", "energy_above_hull_meV_per_atom": 0, "magnetic_order": "none"}, "notes_on_the_results": {"notes": ["Without the coupling, neither edge is a threefold level that lies clear of the other bands, so no split-off energy is given.", "Spins at the valence edge: the band's two branches lie 1.0 meV apart. The edge lies 0.168 Å⁻¹ from the zone-boundary point k = (0.5, 0, 0), where time reversal makes them meet, and under 1 meV higher than the band there. Near that point they have no splitting that is linear in k, or one with a coefficient under 0.05 eV Å. The fit gives about 0.005, which is too small to be resolved here.", "Spins at the conduction edge: the band's two branches lie within 1 meV of each other. Near Γ they have no splitting that is linear in k, or one with a coefficient under 0.05 eV Å. The fit gives about 0.010, which is too small to be resolved here."]}, "run_times": {"this_property": ["r²SCAN+SOC single point with band energies (46 atoms, 16 k-points, with a search for the band edges over many further k-points): 4.9 min on 16 vCPUs (AMD EPYC)."]}}